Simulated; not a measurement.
{"property": "core-level binding energies and their shifts (XPS)", "surface": "fluorinated wurtzite ZnO(10-10), with 11.9 F per nm²", "species": "aniline (aniline), adsorbed whole. Its N is bonded to 1 Zn of the surface. It donates 1 hydrogen bond. Within the slab 1 Zn–O bond opened and 1 Zn–O bond formed.", "structure_from": "r²SCAN+rVV10 in our DFT code relaxed it, after a search with a learned potential. It's the lowest structure found in which the adsorbate stays whole, and its reactions, which may lead lower, weren't searched for. In that functional it lies at -1.33 eV from the clean slab and the free adsorbate.", "series": ["Core levels after adsorption of aniline on fluorinated crystalline oxides, changing the oxide", "Core levels after adsorption of aniline on wurtzite ZnO(10-10), changing how the surface is ended"], "slab": "The slab was cut from the bulk crystal, with 4 bilayers, of which the lowest 2 are held. Some of the top layer's O were each exchanged for two F, at places that were sought with the learned potential PET-MAD and ranked in r²SCAN+rVV10. That layer is an oxyfluoride, with about a quarter of the F below the surface. Its back has the same ending, which is held too. Here its cell has 32 F, 64 Zn, 48 O, N, 6 C and 7 H in all, on 1.34 nm², which makes 0.75 of the added species per nm². The clean face is metastable, as a rearranged form of a slab of 144 atoms lies about 1.6 eV lower in r²SCAN+rVV10.", "definition": "A binding energy is the energy that takes one electron out of that atom's core shell, with the other electrons relaxed and the nuclei held, as in the main line of an X-ray photoelectron spectrum (XPS). It counts from the clean face's vacuum level, with the substrate's own lines held where they are on the clean face, as spectra are aligned in practice. A measured spectrum counts from the sample's Fermi level, and so lies several eV lower, so it's the distances between the lines here, the substrate's included, that compare with one. A shift is this line less the other, so that a positive one is a higher binding energy. Its initial-state part is the change in the depth of the shell's Kohn–Sham level without a hole, and its final-state part is the rest, which is negative where the hole is better screened. Satellites, multiplets and vibrations are left out.", "method": "Plane-wave PAW DFT in VASP 6.6.1, in r²SCAN, HSE06 and PBEsol, all on that one structure, with a cutoff of 450 eV, real-space projectors, Gaussian smearing of 0.05 eV, the Γ point, and the Coulomb kernel cut off across the vacuum. The PAW files are F, Zn, O, N_GW, C and H. Each energy is the difference of two self-consistent total energies, with and without the hole (ΔSCF). The hole is spherical and has no spin, and the rest of the core is frozen. The runs have no spin. The electron leaves the slab. Our own classical correction turns the thin slab, with a hole in every cell, into a thick solid with one hole. It treats the hole as a charge in a layered dielectric (after Komsa and Pasquarello, Phys. Rev. Lett. 110, 095505, 2013), whose permittivity is the slab's own answer to a field in r²SCAN. With a hole the bands' fillings are held, with few or no empty bands, so VASP's warnings of too few bands and of their order are expected. The energy is minimised until a step gains under 3 meV, or for at most 16 steps (twice, if those still gain over 30), in PBEsol from the ground state's orbitals, and then in each other functional from the last one's. That aims at the state which grows out of the ground state, though where the hole pulls an empty level down, electrons can drift into it. Charges are Bader's, from critic2, and count the hole's own. They're only a rough guide to a shift, since a hole makes its atom's basin swell, and the border between two atoms of one element moves easily. So a species' gain of Bader electrons overstates what the hole draws from the slab, most of all where its atom is bonded to the surface. A bond here is a distance within about 0.4 Å of the sum of two covalent radii.", "scale": "The calculation gives only differences, so each functional is made to match one measured line of each element, which no shift depends on: N 1s at 405.52 eV in NH3 gas (as given by Jana and Herbert, 2023); C 1s at 290.84 eV in CH4 gas (as given by Wang and Chong, 2025); Zn 2p3/2 at 1021.8 eV from the Fermi level in zinc (as given by the X-Ray Data Booklet), with HSE06 made to match r²SCAN on ZnMe2 gas instead; O 1s at 539.9 eV in H2O gas (as given by Ozaki et al., 2016). ", "known_errors": "Our lab check was on OH, water and small molecules on oxides, half of them on TiO₂. r²SCAN missed 14 measured shifts between two lines of one element in one sample by 0.30 eV on average, or 11% of their mean size (HSE06 by 0.31 eV and PBEsol by 0.29 eV), and by 1.1 at most, and had the right sign in 14 of the 14 of 0.2 eV or more. It missed 4 distances between lines of unlike elements by 0.34 eV on average, or 0.16% (HSE06 by 0.26 eV and PBEsol by 0.53 eV), and by 0.5 at most. That met our own marks. It had no case like this one, with such a species on this sort of substrate, so these values' errors may be larger. The scale of Zn is set in a metallic crystal, and carries over to other materials less well. On such scales r²SCAN's binding energies of gases were off from measurements by -0.1 to +0.1 eV for Sn, -1.2 to -0.3 eV for Ti, -1.1 to -0.3 eV for Cr, +0.3 to +0.4 eV for Fe and +0.2 to +0.9 eV for Co (at most 0.3%), and no other element was tested. A distance between such a line and another element's has that error too, and shifts between like compounds should be surer. On the molecules by which we chose the PAW files, r²SCAN's shifts differed on average from those of all-electron PySCF, whose whole core relaxes, by 0.04 eV for N (1%; 8 molecules; 0.02 eV in the final-state part alone), 0.05 eV for C (1%; 10 molecules; 0.03 eV in the final-state part alone), 0.14 eV for Zn (6%; 3 molecules; 0.29 eV in the final-state part alone) and 0.03 eV for O (2%; 8 molecules; 0.05 eV in the final-state part alone). In tests on a few insulators and semiconductors, a line moved by 0.03 eV on average and 0.16 at most with the holes twice as far apart, at the same coverage (21 holes, in PBEsol); by 0.03 eV on average and 0.10 at most with a thicker slab (9 holes, in PBEsol); by 0.01 eV on average and 0.08 at most with a finer k-mesh (15 holes, in PBEsol); by 0.03 eV on average and 0.13 at most with a cutoff of 600 eV and exact projectors (9 holes, in r²SCAN). Between our thin slabs of one compound, the distance of the substrate's own lines from each other varies by up to about 0.4 eV (0.7 in SrTiO₃). No shift of a surface species from a free molecule was checked against measurements, and such a one also has the error of the face's vacuum level. The lines are for this coverage, and include the field of the species in the other cells. In three PBEsol tests outside metals, a quarter of the coverage moved a line by 0.14 to 0.37 eV, or 14 to 27% of the species' change to the vacuum level. A line also depends on its structure: bonds 0.02 Å shorter moved one molecule's Hf 4f by 0.22 eV.", "substrate": {"about": "Its own lines are of a hole on one atom near the clean slab's middle, which is only 6 Å under its outermost atoms, moved by their initial-state shifts to the mean of that element's atoms there.", "binding_energy_eV": {"Zn 2p3/2": {"r²SCAN": 1027.9, "HSE06": 1028.14, "PBEsol": 1027.7}, "O 1s": {"r²SCAN": 537.17, "HSE06": 537.24, "PBEsol": 537.19}}, "standard_deviation_of_those_atoms'_levels_in_r²SCAN_eV": {"Zn": 0.08, "O": 0.09}, "electronic_permittivity_in_the_slab's_middle_in_r²SCAN": 4.3, "change_of_the_vacuum_level_from_the_clean_face's_in_r²SCAN_eV": -1.28}, "lines": [{"line": "N 1s", "atom": "N1", "which_is": "N in aniline, bonded to 2 H and C, and to Zn of the surface", "atoms_like_it_with_itself": 1, "bond_lengths_ang": {"H": [1.02, 1.02], "C": [1.45], "surface Zn": [2.03]}, "hydrogen_bonds": ["donated to F, 2.02 Å from the H"], "height_over_the_clean_face's_outermost_heavy_atom_ang": 1.4, "binding_energy_eV": {"r²SCAN": 407.13, "HSE06": 407.26, "PBEsol": 407.03}, "shifts": [{"from": "free aniline's N bonded to 2 H and C", "eV": {"r²SCAN": 1.84, "HSE06": 1.99, "PBEsol": 1.72}, "initial-state_part_in_r²SCAN_eV": 3.03, "final-state_part_in_r²SCAN_eV": -1.19}], "in_r²SCAN": {"bader_charge_without_and_with_the_hole_e": [-1.25, -1.29], "species'_gain_of_bader_electrons_with_the_hole": 0.19, "correction_for_the_hole's_images_already_included_eV": 3.05}}, {"line": "C 1s", "atom": "C2", "which_is": "C in aniline, bonded to 2 C and N", "atoms_like_it_with_itself": 1, "bond_lengths_ang": {"C": [1.39, 1.39], "N": [1.45]}, "height_over_the_clean_face's_outermost_heavy_atom_ang": 2.0, "binding_energy_eV": {"r²SCAN": 292.21, "HSE06": 292.37, "PBEsol": 292.15}, "shifts": [{"from": "free aniline's C bonded to N and 2 C", "eV": {"r²SCAN": 0.87, "HSE06": 0.96, "PBEsol": 0.75}, "initial-state_part_in_r²SCAN_eV": 1.85, "final-state_part_in_r²SCAN_eV": -0.98}], "in_r²SCAN": {"bader_charge_without_and_with_the_hole_e": [0.25, -0.89], "species'_gain_of_bader_electrons_with_the_hole": 0.1, "correction_for_the_hole's_images_already_included_eV": 3.15}}, {"line": "C 1s", "atom": "C3", "which_is": "C in aniline, bonded to H and 2 C", "atoms_like_it_with_itself": 5, "bond_lengths_ang": {"H": [1.08], "C": [1.39, 1.39]}, "height_over_the_clean_face's_outermost_heavy_atom_ang": 1.7, "binding_energy_eV": {"r²SCAN": 290.79, "HSE06": 290.94, "PBEsol": 290.74}, "shifts": [{"from": "free aniline's C bonded to H and 2 C (the one at 289.86 eV in r²SCAN, 1.39 and 1.40 Å from its heavy neighbours)", "eV": {"r²SCAN": 0.93, "HSE06": 1.03, "PBEsol": 0.78}, "initial-state_part_in_r²SCAN_eV": 1.76, "final-state_part_in_r²SCAN_eV": -0.83}], "in_r²SCAN": {"bader_charge_without_and_with_the_hole_e": [-0.15, -1.26], "species'_gain_of_bader_electrons_with_the_hole": 0.1, "range_of_the_like_atoms'_initial-state_shifts_from_this_one_eV": [-0.13, 0.15], "correction_for_the_hole's_images_already_included_eV": 3.14}}, {"line": "Zn 2p3/2", "atom": "Zn4", "which_is": "surface Zn bonded to 2 F and O, and to N of the species", "atoms_like_it_with_itself": 1, "bond_lengths_ang": {"F": [1.92, 1.96], "O": [1.94], "species N": [2.03]}, "height_over_the_clean_face's_outermost_heavy_atom_ang": -0.2, "binding_energy_eV": {"r²SCAN": 1028.64, "HSE06": 1028.9, "PBEsol": 1028.42}, "shifts": [{"from": "the substrate's own line", "eV": {"r²SCAN": 0.74, "HSE06": 0.76, "PBEsol": 0.73}, "initial-state_part_in_r²SCAN_eV": 0.04, "final-state_part_in_r²SCAN_eV": 0.7}], "in_r²SCAN": {"bader_charge_without_and_with_the_hole_e": [1.37, 1.95], "correction_for_the_hole's_images_already_included_eV": 2.82}}, {"line": "O 1s", "atom": "O5", "which_is": "surface O bonded to 3 Zn", "atoms_like_it_with_itself": 1, "bond_lengths_ang": {"Zn": [1.87, 1.89, 1.91]}, "height_over_the_clean_face's_outermost_heavy_atom_ang": -2.7, "binding_energy_eV": {"r²SCAN": 536.6, "HSE06": 536.64, "PBEsol": 536.63}, "shifts": [{"from": "the substrate's own line", "eV": {"r²SCAN": -0.57, "HSE06": -0.61, "PBEsol": -0.56}, "initial-state_part_in_r²SCAN_eV": -0.82, "final-state_part_in_r²SCAN_eV": 0.25}], "in_r²SCAN": {"bader_charge_without_and_with_the_hole_e": [-1.24, -0.77], "correction_for_the_hole's_images_already_included_eV": 2.54}}, {"line": "O 1s", "atom": "O6", "which_is": "surface O bonded to 4 Zn", "atoms_like_it_with_itself": 1, "bond_lengths_ang": {"Zn": [1.87, 1.92, 1.94, 2.23]}, "height_over_the_clean_face's_outermost_heavy_atom_ang": -1.6, "binding_energy_eV": {"r²SCAN": 537.28, "HSE06": 537.34, "PBEsol": 537.32}, "shifts": [{"from": "the substrate's own line", "eV": {"r²SCAN": 0.11, "HSE06": 0.1, "PBEsol": 0.13}, "initial-state_part_in_r²SCAN_eV": -0.13, "final-state_part_in_r²SCAN_eV": 0.24}], "in_r²SCAN": {"bader_charge_without_and_with_the_hole_e": [-1.24, -0.78], "correction_for_the_hole's_images_already_included_eV": 2.63}}, {"line": "Zn 2p3/2", "atom": "Zn7", "which_is": "surface Zn bonded to 3 O and 2 F", "atoms_like_it_with_itself": 1, "bond_lengths_ang": {"O": [1.94, 2.14, 2.23], "F": [1.99, 2.09]}, "height_over_the_clean_face's_outermost_heavy_atom_ang": -1.4, "binding_energy_eV": {"r²SCAN": 1028.06, "HSE06": 1028.29, "PBEsol": 1027.8}, "shifts": [{"from": "the substrate's own line", "eV": {"r²SCAN": 0.16, "HSE06": 0.15, "PBEsol": 0.1}, "initial-state_part_in_r²SCAN_eV": -0.52, "final-state_part_in_r²SCAN_eV": 0.68}], "in_r²SCAN": {"bader_charge_without_and_with_the_hole_e": [1.4, 1.99], "correction_for_the_hole's_images_already_included_eV": 2.63}}], "agreement_of_the_functionals": {"shifts_whose_sign_they_agree_on": 6, "shifts_whose_sign_they_disagree_on": 0, "other_shifts_within_0.1_eV_of_zero_in_one_or_more": 1, "their_mean_span": "0.13 eV, or 17% of the shifts' mean size"}, "clean_face's_top_atoms'_binding_energies_in_r²SCAN_eV": ["Zn bonded to 2 O and 2 F, 1.2 Å deep: 1028.17", "O bonded to 3 Zn, 1.8 Å deep: 536.53", "Zn bonded to 3 F and O, 1.4 Å deep: 1028.73", "Zn bonded to 3 O and F, 2.6 Å deep: 1027.94", "O bonded to 4 Zn, 2.6 Å deep: 536.99"], "structure": {"about": "In Å, with z along the outward normal. The atoms with lines are numbered, and the rest of the species and the slab's nearest atoms follow.", "cell_ang": [[12.903, 0.0, 0.0], [0.0, 10.392, 0.0], [0.0, 0.0, 27.0]], "atoms": ["N1 0.00 0.00 0.00", "C2 -1.22 -0.52 0.59", "C3 -2.43 0.11 0.33", "Zn4 0.64 -1.12 -1.57", "O5 2.81 7.00 -4.05", "O6 0.76 0.15 -3.03", "Zn7 0.99 2.35 -2.76", "C -3.60 -0.44 0.81", "C -3.57 -1.60 1.57", "C -2.36 -2.22 1.83", "C -1.17 -1.69 1.33", "H 0.73 0.11 0.70", "H -0.18 0.92 -0.41", "H -2.45 1.03 -0.25", "H -4.55 0.05 0.59", "H -4.49 -2.04 1.93", "H -2.33 -3.14 2.41", "H -0.23 -2.19 1.51", "Zn -0.72 -0.02 -4.15", "Zn 3.78 7.78 -2.64", "Zn 2.27 5.20 -3.95", "Zn 2.48 7.73 -5.78", "Zn 2.35 0.09 -4.11", "F 2.32 -2.02 -1.44", "O 0.83 4.22 -3.26", "F -0.88 -2.31 -1.88", "F 2.48 2.23 -1.44", "F -0.87 2.19 -1.83", "O 2.65 1.99 -4.06", "F -3.94 2.52 -1.38", "F -1.13 1.95 -4.36", "Zn -2.54 2.49 -2.74", "F 4.08 4.43 -3.24", "Zn 3.98 2.44 -2.70", "O 2.41 4.60 -5.89", "F 4.04 -0.65 -3.31", "O 4.03 7.19 -6.91", "F 5.94 7.05 -4.32", "F -4.04 -2.72 -1.44", "F -2.43 -0.59 -3.33", "O 2.40 -0.68 -5.87", "Zn -0.65 4.97 -4.08"]}, "run_times": ["the ground state of a slab in VASP, in PBEsol and then r²SCAN and then HSE06, with its answer to a field (158 atoms): 4,280 s on 16 vCPUs (Intel Xeon).", "a core hole of a slab in VASP, in PBEsol and then r²SCAN and then HSE06, 7 runs (158 atoms): 3,370 to 6,441 s each on 16 vCPUs (AMD EPYC, Intel Xeon)."]}